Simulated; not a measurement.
{"formula": "MgFe2PdO6", "space_group": "R3", "property": "refractive index and optical absorption", "method": {"name": "r²SCAN+U by independent particles, moved to HSE06's gap, without excitons, local fields, phonons or spin–orbit coupling", "program": "dft", "known_error": "We have no test on magnets, and in our tests on 54 other crystals with direct gaps over 1.2 eV, it missed the refractive index measured below the gap by 3% on average."}, "notes": ["In a magnet one shift for all transitions is crude, and those within an ion's own shell, which colour many such crystals, are missing.", "The onsets share the error of HSE06's gap. In our tests on 44 magnetic insulators of 3d metals, HSE06 missed the measured gap, mostly an edge of absorption, by 0.7 eV on average, and was usually too wide.", "The remaining notes are on the crystal's structure and ground state.", "In our tests on oxides, the gap in r²SCAN with a U missed measured ones by 0.5 eV on average, and was about as often too wide as too narrow.", "r²SCAN+U can choose the wrong magnetic order, or give one to a crystal that really has none."], "values": {"refractive_index_at_long_wavelengths": 2.57, "electronic_permittivity": 6.62, "refractive_index_at_589_nm": 2.85, "refractive_index_at_589_nm_by_polarisation": {"across c": 2.86, "along c": 2.84}, "birefringence_at_long_wavelengths": 0.013, "birefringence_at_589_nm": 0.018, "abbe_number": 5.3, "onset_of_direct_absorption_at_1_per_μm_eV": 2.76, "onset_above_band_gap_eV": 0.03, "onset_of_direct_absorption_at_10_per_μm_eV": 2.8, "direct_absorption_at_589_nm_per_μm": 0, "efficiency_of_an_ideal_solar_cell_0.5_μm_thick_by_direct_absorption_percent": 7.7}, "structure": {"cell": {"a": 5.089, "c": 13.796}, "sites": [["Mg", "3a", 0, 0, 0], ["Fe", "3a", 0, 0, 0.2067], ["Fe", "3a", 0, 0, 0.493], ["Pd", "3a", 0, 0, 0.6968], ["O", "9b", 0.03, 0.3561, 0.7712], ["O", "9b", 0.0375, 0.6759, 0.2694]], "relaxed_in": "r²SCAN+U (U = 2.5 eV on Fe)", "starting_structure": "a calculated one, made by putting other elements into a structure from the Materials Project or the Crystallography Open Database and relaxing it with the learned potential PET-OMat"}, "ground_state": {"method": "r²SCAN+U", "program": "dft", "energy_above_hull_meV_per_atom": 34, "magnetic_order": "antiferromagnetic"}, "notes_on_the_results": {"notes": ["Every transition is moved up by 1.12 eV, which makes the least direct gap 2.76 eV, as in HSE06. The band gap in HSE06 is 2.73 eV, and without phonons nothing is absorbed between the two.", "The transition across r²SCAN+U's least direct gap is weak: its Kane energy 2|p|²/m is 0.17 eV, as a mean over polarisations (0.25 across c and 0.00 along c). No transition at that point up to 3.0 eV higher has a mean Kane energy of 1 eV. But absorption is strong just above that gap, so the transition across the least direct gap doesn't describe the edge.", "Up to 10 eV, the mean ε₂, smoothed, has peaks of 7.7 at 3.4 eV and 8.8 at 5.2 eV.", "Sunlight (AM1.5G) offers 3.7 mA/cm² above the band gap of 2.73 eV, of which a film 500 nm thick on a mirror, with no reflection at its front, absorbs 3.4. With only the radiative loss of a perfect absorber with that gap, a film's efficiency would be 7.7%."]}, "run_times": {"this_property": ["HSE06 single point with band energies (20 atoms, 32 k-points, bands at 4 k-points, spin-polarised): 2.2 min on 16 vCPUs (Intel Xeon).", "r²SCAN+U single point with independent-particle optics, 2 runs (20 atoms, 256 k-points, spin-polarised): 37 s (1 k-point for the optics, 57 empty bands) and 22 min (80 empty bands) on 16 vCPUs (AMD EPYC).", "Together these used 6.7 vCPU-hours."]}}